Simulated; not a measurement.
{"what": "Modifying a surface, as before an etch: added HF, on a rearranged form of amorphous InGaZnO₄ with OH", "coverage": "1 HF molecule in the cell, which is 0.9 per nm²", "series": "The coverage changes, through 1, 2, 4, 6 and 8 in the cell.", "method": "Plane-wave PAW DFT in our DFT code, with a smooth cutoff centred on 570 eV, a Γ-centred 2×2 mesh, a dipole correction, and Gaussian smearing of 0.02 eV, extrapolated to zero. Slabs and gases were relaxed in r²SCAN+rVV10. RPBE, rev-vdW-DF2 and HSE06 are single points on the r²SCAN+rVV10 structures and lattice, and of those only rev-vdW-DF2 has dispersion. The cell keeps the untreated lattice, so a modified layer can be strained. Energies have no zero-point, thermal or spin–orbit terms, and none is a barrier. Each slab's energy had a search for lower electronic states, spin-polarised ones included (a lighter one in HSE06). Each gas is the lowest of a few shapes, in each functional's own lowest spin, which needn't be the measured ground state.", "starting_surface": "Ga₁₂In₁₂Zn₁₂H₁₄O₅₅, over 116.4 Å². The slab was cut from a glass that the learned potential PET-MAD-S 1.6 quenched from the melt, and that r²SCAN+rVV10 relaxed to zero stress. Its lower part is held, and carries three split water molecules. That potential placed the water, and annealed the slab, and r²SCAN+rVV10 then chose among several forms. This is one patch of 1.2 nm² of one glass, whose sites differ from each other and from other patches'. All that, and any count in its name, describes the surface as it was first made. A further search with nothing added, on learned potentials and then in DFT, found a rearranged form, which is the start here. Its energy against the first, in eV a cell, is -0.44 in r²SCAN+rVV10, -0.20 in RPBE and -0.43 in rev-vdW-DF2. Back bonds broken: 3 Ga–O, 2 In–O and 1 Zn–O. New ones: 2 In–O, 1 Ga–O and 1 Zn–O. A real surface needn't have this form.", "search": "Basin hopping with short anneals, on the learned potentials PET-MAD-XS and PET-MAD-S (1.6), which have no spin, tried 4,024 structures, with the added atoms on the surface, in its bonds and beneath it. The lowest from a search that began on the surface as it was first made was a start and a candidate too. The lowest structures with other added elements were also tried here, first on a learned potential. The surface's own atoms could move, but none was added or lost. A structure didn't count if a molecule had come off (but for a hydride that hydrogen bonds hold), if two like added atoms had bonded, if one lay among the held atoms, or if it stood over 6 Å above the starting top. DFT calculated 17 of them and relaxed 16, with PET-MAD-S choosing the optimiser's steps. The lowest in this cell needn't be the real surface's form, nor one that it can reach.", "known_errors": "This surface's values haven't been checked against measurements. On elemental metals, r²SCAN+rVV10 overbound 14 measured adatoms by a mean 12% of their bonds (0.41 eV), and RPBE erred by 5%. Against nine measured enthalpies of reactions among main-group gases, the bare electronic energies were off by a mean 2% (0.16 eV) in r²SCAN+rVV10, 8% in RPBE, 5% in rev-vdW-DF2 and 2% in HSE06. Against four of tungsten's fluorides, which also lack spin–orbit coupling, r²SCAN+rVV10 overbound by a mean 7% (0.9 eV). Removal energies haven't been checked against measurements, and aren't etch rates. They can jump by several eV between coverages, with how well the hole heals. Of about 1,600 whose remaining atoms another calculation also reached, a fifth were over 10% lower with the rest in its lowest known form. RPBE's removal energies can be far below the others'. In one test each on Si, TiN and HfO₂, relaxing the slabs in RPBE at its own volume raised them by 1, 5 and 19% (up to 0.65 eV), which closed under a fifth of that difference. A second search, twice as hard and from another seed, ended over 0.05 eV a cell above or below the first in 3 of 78 plain overlayers, and in 33 of 76 rebuilt layers. Those 33 differed by a median 3% of the mean reaction energy (0.04 eV), and four by over 10%. On the same structures and one k-point, VASP differed from our DFT code by a mean 0.7% in both 173 reaction energies (0.01 eV) and 100 removal energies (0.03 eV).", "lowest_structure_in_r²SCAN+rVV10": "The added atoms lie on the surface, and break none of its back bonds. Still whole: 0 of the 1 HF. New bonds among the surface's own atoms: 2 Ga–O.", "reaction_energies_eV (negative is downhill)": [{"reaction": "HF(g) → HF(surface, split or whole)", "mean_from_the_starting_surface": {"r²SCAN+rVV10": -1.6, "RPBE": -0.77, "rev-vdW-DF2": -1.29, "HSE06": -1.23}, "methods_on_its_sign": "they agree"}], "taking_off_an_atom": {"about": "The energy to take one atom of the surface into the gas, alone or with ligands from within 5 Å. PET-MAD-S ranked up to 12 unlike atoms that have enough within that reach, mostly with only their own and the nearest others, and DFT relaxed what the easiest of those left behind. That had no further search, so each value is an upper bound on its reaction's energy in this cell. A lone atom was taken from a modified site. Bonds and moves are net changes, since a like atom can drop into the hole. Only these products were tried.", "from_this_surface": [{"leaves_as": "H₂O(g)", "its_unpaired_electrons_in_r²SCAN+rVV10": 0, "energy_eV": {"r²SCAN+rVV10": 1.88, "RPBE": 1.0, "rev-vdW-DF2": 1.55, "HSE06": 1.58}, "methods_on_the_sign": "they agree", "bonds_cut": {"Ga–O": 2, "O–H": 1}, "net_bonds_gained_by_the_rest": {"Zn–O": 1, "Ga–F": 1, "Ga–O": -1}, "its_ligands": "It had 1 of its 2 ligands, and took 1 from other atoms.", "atoms_tried": 12, "largest_move_of_the_rest_Å": 2.53, "with_the_rest_in_its_lowest_known_form": {"about": "Another calculation reached a lower structure of the remaining atoms, as the surface with OH replaced by F (1 in the cell). Getting there from this one may take several hops, which weren't calculated.", "energy_eV": {"r²SCAN+rVV10": 1.22, "RPBE": 0.29, "rev-vdW-DF2": 0.94, "HSE06": 0.79}}}]}, "the_modified_layer": {"about": "All in r²SCAN+rVV10, as means over each group. For the surface's own atoms, two numbers are the values before and after the modification. Bonds are judged by distance. A back bond joins two of the starting surface's atoms, other than H and terminal groups, and counts as broken once it's 25% longer or another atom has gone into it. ICOHP (more negative for a stronger covalent bond, and not a bond energy) and the bond order ICOBI come from our DFT code's own, still provisional projection, and compare only between bonds of the same elements. Bader's charges are left out where their basins are in doubt. Löwdin's depend on the projection, and show only trends.", "added_atoms": [{"atoms": "1 F, bonded to 1 Ga", "height_over_those_Å": 1.46, "Bader_charge_e": -0.79, "Löwdin_charge_e": -0.56, "F–Ga": {"length_Å": 1.836, "ICOHP_eV": -5.97, "ICOBI": 0.52}}, {"atoms": "1 H, bonded to 1 O", "height_over_those_Å": 0.86, "Bader_charge_e": 0.61, "Löwdin_charge_e": 0.43, "H–O": {"length_Å": 0.962, "ICOHP_eV": -9.21, "ICOBI": 0.8}}], "lowest_and_highest_added_atom_over_the_starting_top_Å": [-0.7, -0.27], "mean_distance_to_the_nearest_like_added_atom_Å": {"F": 10.76, "H": 10.76}, "the_surface's_atoms": [{"atoms": "1 Ga, bonded to 1 F of the added atoms", "rise_Å": 0.02, "Bader_charge_e": [1.89, 2.01], "change_of_Löwdin_charge_e": 0.04, "back_bonds_an_atom": {"before": 4.0, "kept": 4.0}, "kept_back_bonds": {"to": "O", "length_Å": [1.87, 1.933], "ICOHP_eV": [-5.9, -4.97], "ICOBI": [0.649, 0.518]}}, {"atoms": "1 O, bonded to 1 H of the added atoms", "rise_Å": -0.28, "Bader_charge_e": [-1.25, -1.27], "change_of_Löwdin_charge_e": 0.08, "back_bonds_an_atom": {"before": 2.0, "kept": 2.0}, "kept_back_bonds": {"to": "Ga", "length_Å": [1.8, 1.916], "ICOHP_eV": [-7.04, -4.93], "ICOBI": [0.806, 0.495]}}], "broken_back_bonds_in_the_cell": 0}, "levels_eV": {"about": "The edges are the highest filled and lowest empty levels on the mesh, from the vacuum over the top face. The whole slab's are often states of its untreated back, so the upper half's take only levels with a third or more of their weight above about the starting slab's middle, and can jump by 1 eV or more as a level crosses that share. They are a thin slab's, which may be surface states, and aren't the bulk's ionisation energy or electron affinity.", "edges": {"r²SCAN+rVV10": {"before": {"whole_slab": [-6.23, -4.21], "upper_half": [-6.33, -4.21]}, "after": {"whole_slab": [-6.52, -4.33], "upper_half": [-6.52, -4.33]}}, "HSE06": {"before": {"whole_slab": [-6.98, -3.91], "upper_half": [-7.24, -3.91]}, "after": {"whole_slab": [-7.36, -4.03], "upper_half": [-7.43, -4.03]}}}, "rise_of_the_vacuum_level_over_the_held_atoms'_potential": {"r²SCAN+rVV10": 0.11, "RPBE": 0.12, "rev-vdW-DF2": 0.11, "HSE06": 0.11}}, "other_structures": {"others_that_r²SCAN+rVV10_relaxed_to_within_0.01_to_0.2_eV_a_cell": 6, "some_with_other_sites_or_bonds (which needn't be the next lowest)": [{"r²SCAN+rVV10_energy_above_this_one_eV_a_cell": 0.11, "added_atoms": "1 F bonded to 1 In; 1 H bonded to 1 O. Broken bonds of the surface's own: 3. New ones: 3."}]}, "structure": {"about": "Relaxed in r²SCAN+rVV10, in Cartesian Å, and without its 68 deepest atoms.", "cell": [[10.829, 0.0, 0.0], [0.318, 10.751, 0.0], [0.0, 0.0, 32.0]], "added": ["F 7.74 7.32 13.68", "H 6.75 4.87 13.25"], "others": ["H 9.23 9.79 13.91", "H 0.67 4.18 13.77", "H 6.53 8.86 13.49", "O 9.90 9.89 13.22", "O 6.28 9.60 12.92", "O 0.54 3.83 12.88", "H 3.31 0.51 12.81", "H 9.70 2.91 12.76", "O 10.25 6.52 12.68", "O 2.37 0.66 12.66", "H 3.42 8.72 12.55", "O 8.88 2.48 12.45", "O 7.16 5.01 12.39", "H 3.47 4.67 12.29", "O 3.69 3.73 12.26", "Ga 8.41 6.44 12.22", "Zn 10.32 8.33 12.19", "Zn 9.41 0.60 11.96", "In 1.92 2.51 11.76", "O 2.95 8.60 11.72", "Ga 0.18 5.19 11.52", "H 2.03 7.08 11.39", "Ga 7.16 9.36 11.38", "Ga 7.98 3.64 11.31", "Zn 1.83 10.24 11.18", "O 0.30 1.20 11.16", "O 1.78 6.16 11.13", "O 8.21 7.83 11.00", "O 9.18 5.08 10.86", "O 6.41 2.74 10.86", "O 7.91 0.03 10.82", "O 11.05 9.19 10.69", "Ga 4.68 3.31 10.68", "O 1.00 3.91 10.29", "O 3.51 1.95 10.26", "Zn 4.12 8.68 10.17", "O 6.00 8.76 10.03"]}, "run_times": ["r²SCAN+rVV10 relaxation of the starting surface in our DFT code, with other functionals' single points, 2 runs (105 atoms): 732 to 1,729 s each on 16 vCPUs (AMD EPYC, Intel Xeon).", "r²SCAN+rVV10 relaxations of a gas in our DFT code, with other functionals' single points, 2 runs (2 to 3 atoms): 800 to 1,851 s each on 8 vCPUs (AMD EPYC).", "r²SCAN+rVV10 relaxations with the treatment undone, in our DFT code (105 atoms): 274 s on 16 vCPUs (Intel Xeon).", "HSE06 single points in our DFT code, from r²SCAN+rVV10's states, 2 runs (105 to 107 atoms): 1,409 to 2,676 s each on 32 vCPUs (AMD EPYC 9755).", "basin hopping on the learned potentials PET-MAD-XS and PET-MAD-S (1.6), 2 runs (107 atoms): 1,169 to 1,474 s each on 16 vCPUs (AMD EPYC).", "r²SCAN+rVV10 relaxations of a coverage's candidates in our DFT code, with other functionals' single points (107 atoms): 4,391 s on 16 vCPUs (Intel Xeon).", "relaxations with a learned potential, and not DFT (107 atoms): 2 s on one shared H100.", "r²SCAN+rVV10 relaxations of the surfaces that products leave behind, in our DFT code, with other functionals' single points (104 atoms): 1,579 s on 16 vCPUs (Intel Xeon)."]}